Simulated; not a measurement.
{"formula": "Ra5CmO6", "space_group": "C2/m", "property": "band gap", "method": {"name": "HSE06, without phonons or spin–orbit coupling", "program": "dft", "known_error": "In our tests HSE06 left no gap in two magnets that are measured to have one of about 1 eV or more."}, "notes": ["The calculation keeps the crystal's symmetry, so it could miss a gap that needs orbitals or charges to order, or atoms to pair.", "The remaining notes are on the crystal's structure and ground state.", "Nearly all the compounds of Cm and Ra from which the hull is built are copies of like elements' compounds, so a missing competing phase is likelier than usual.", "Without a U, r²SCAN can turn an insulating oxide or halide with moments into a metal.", "r²SCAN can choose the wrong magnetic order in a metal."], "caution": "The crystal's structure or ground state is in some doubt; see the notes after the results.", "values": {"band_gap_eV": 0.0}, "structure": {"cell": {"a": 6.837, "b": 11.904, "c": 6.792, "beta": 109.27}, "sites": [["Ra", "2a", 0, 0, 0], ["Ra", "4g", 0, 0.3356, 0], ["Ra", "4h", 0, 0.1677, 0.5], ["Cm", "2d", 0, 0.5, 0.5], ["O", "4i", 0.2869, 0, 0.7298], ["O", "8j", 0.2176, 0.3568, 0.7193]], "relaxed_in": "r²SCAN", "starting_structure": "a guess, made by putting other elements into another crystal's structure, with its cell estimated from like compounds, by learned potentials and a fit to DFT's volumes"}, "ground_state": {"method": "r²SCAN", "program": "dft", "energy_above_hull_meV_per_atom": 48, "band_gap_eV": 0.0, "band_gap_with_spin_orbit_eV": 0.0, "magnetic_order": "antiferromagnetic", "kind_of_order_is_decided_in_this_method": false}, "notes_on_the_results": {"notes": ["The remaining notes are on the crystal's structure and ground state.", "The magnetic order is undecided, since the lowest states are too close to rank with confidence.", "The ground state's Fermi level lies about 0.7 eV above a gap of about 1.9 eV, with 2 electrons between them for every 24 atoms."]}, "run_times": {"this_property": ["HSE06 single point with band energies, 2 runs (24 atoms, 12 k-points, bands at 3 k-points, spin-polarised): 22 min each on 32 vCPUs (Intel Xeon).", "PBEsol+U single point, 3 runs (24 atoms, 9 k-points, spin-polarised): 36 to 39 s each on 4 vCPUs (Intel Xeon), summing to 1.9 min.", "PBEsol+U search for the lowest filling of the orbitals (24 atoms, 9 k-points, spin-polarised, light settings): 23 s on 4 vCPUs (Intel Xeon).", "Together these used 24 vCPU-hours."]}}